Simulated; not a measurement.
{"formula": "NiPt6Cu", "space_group": "P4/mmm", "property": "orbital make-up of the electronic states", "method": {"name": "r²SCAN, with Löwdin's projections of the states", "program": "our DFT code", "known_error": "In our tests on 61 crystals, our DFT code and VASP agreed within 0.05 eV on a centre and 1 point on a share nine times in ten, but another choice of orbitals often changes a share by 10 to 60% of itself, and typically moves a centre by 0.1 eV, or by 0.3 for an early metal's d and 0.7 for a metal's p."}, "notes": ["Our DFT code projects the states on free atoms' orbitals, made orthogonal by Löwdin's method, and our own script averages over energy, so counts and shares are approximate.", "A shell's centre is the mean energy of the middle 80% of its filled states, over all its element's atoms, and its marks are the means around their 10% and 90% points. Its count includes its share of the bonds, so a formally empty shell has one too.", "Energies are from the Fermi level, and states are counted down to −12 eV. A shell may have gaps between its marks, so its centre is a mean and needn't be a level. Weight in a distant band can pull a mark far out, and the centre too.", "Densities of states are of both spins, and are converged to about 5%, except beside narrow peaks and in dips. Those at the Fermi level are averaged over about 0.1 eV, so beside a steep edge they take in its tail.", "The rest of the states lies in shells that aren't named, such as most elements' outer s, or in no orbital, as between the atoms. Most metals' empty p shells aren't projected on, so their neighbours' counts and shares take in part of that weight.", "These states are calculated without spin–orbit coupling, which would split Pt 5d.", "The remaining notes are on the crystal's structure and ground state.", "r²SCAN can give a metal moments that are too large, or that the real one lacks, and can choose the wrong order."], "structure": {"cell": {"a": 3.865, "c": 7.697}, "sites": [["Ni", "1a", 0, 0, 0], ["Pt", "1c", 0.5, 0.5, 0], ["Pt", "1d", 0.5, 0.5, 0.5], ["Pt", "4i", 0, 0.5, 0.248], ["Cu", "1b", 0, 0, 0.5]], "relaxed_in": "r²SCAN", "starting_structure": "a calculated one from the Alexandria database"}, "values": {"filled_shells": {"Ni 3d": {"electrons_per_atom": 8.7, "centre_eV": -2.09, "lower_mark_eV": -4.3, "upper_mark_eV": -0.5}, "Pt 5d": {"electrons_per_atom": 9.0, "centre_eV": -3.54, "lower_mark_eV": -6.1, "upper_mark_eV": -0.9}, "Cu 3d": {"electrons_per_atom": 9.7, "centre_eV": -2.28, "lower_mark_eV": -4.1, "upper_mark_eV": -0.9}}, "states_at_the_fermi_level_per_eV_per_atom": 0.86, "mean_states_per_eV_per_atom_in_ranges_from_the_fermi_level": {"−1.5 to 0 eV": 1.38, "−0.3 to 0 eV": 0.88, "0 to 0.3 eV": 1.06, "0 to 1.5 eV": 0.55}, "shares_at_the_fermi_level_percent": {"Pt 5d": 71, "Ni 3d": 19, "Cu 3d": 3, "the rest": 7}, "states_at_the_fermi_level_per_eV_per_atom_of_its_element": {"Ni 3d": 1.32, "Pt 5d": 0.81, "Cu 3d": 0.17}}, "ground_state": {"method": "r²SCAN", "program": "our DFT code", "energy_above_hull_meV_per_atom": 8, "magnetic_order": "antiferromagnetic"}, "notes_on_the_results": {"notes": ["Within 1.5 eV of the Fermi level the density of states, per eV and atom and averaged over about 0.1 eV, is highest (1.88) at −0.90 eV. Within 1.5 eV of the Fermi level it is lowest (0.16) at the upper end of that range."]}, "run_times": {"this_property": ["Our DFT code, r²SCAN single point with density of states (16 atoms, 7×7×7 k-mesh, 13×13×13 k-mesh for the density of states, spin-polarised): 2.0 min on 16 vCPUs (AMD EPYC)."]}}